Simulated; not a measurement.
{"film": "amorphous InGaZnO₄ (cooled at 270 K/ps)", "defect": "one added H", "series": "Added H atoms in amorphous InGaZnO₄ (cooled at 270 K/ps), from site to site", "method": "Plane-wave PAW DFT in our DFT code, at the one k-point (¼, ¼, ¼) and at the film's own fixed lattice. r²SCAN found the structures, with the middle of a smooth cutoff at 330 eV in the searches and then at 540 eV. HSE06, DD-PBE0 and HISS are single points at those structures, at 510 eV. DD-PBE0 has 1/ε∞ = 0.279 of exact exchange, by the film's calculated ε∞, and HISS is a double range-separated hybrid. An even number of electrons was relaxed without spin, and then tested for a lower magnetic state in r²SCAN, but in the hybrids only at saddles with a narrow gap. \"HSE06, relaxed\" is no single point, but has each structure converged again in HSE06. At each charge DFT relaxed starting structures about the site, and for a full shell that stayed there a learned potential proposed more. The lowest form at the site was taken, which needn't be the lowest in the cell. Where hops were searched, it then settled, step by step, into any lower minimum that it reaches with its electrons kept, either over less than 0.2 eV or, if that minimum is no hop away, by a way no higher than its lowest hop. Values are for the settled form unless they say otherwise. H was searched throughout one sphere, of radius 3.5 Å about an O, so its forms lie at different places. At +1 it's a hydroxyl. At −1 it was searched as H⁻ on metal, and separately as a hydroxyl beside two electrons that metals trap within 4.2 Å of the H, and a level takes the lower of those in each method unless it says otherwise. That second search mostly began by drawing two metals together as the O between them made way. It had no learned potential, hops or settling, so how fast its form arises is unknown, and charge 0 wasn't started from it. A hop moves an O or H by over 1.5 Å to another site, or changes what an H is bonded to. It keeps any trapped electrons at every minimum and saddle on its way, and in r²SCAN has a barrier back of at least 0.15 eV. Its barrier is r²SCAN's highest saddle over the start, with no zero-point energy or correction for images. Where it has several, those within 0.1 eV of that one were tested too, and some lower ones, as where its prefactor is large. Its rate adds the waiting time over any of them that lengthens the wait by a quarter or more in some method. An untested one may still be the slowest. A rate is along that one way, and counts no time in any minimum but the start. A hop's end may fall further. A single hop may be undone, so these aren't the activation energies of diffusion. Climbing-image nudged elastic bands (NEBs) ran towards the likeliest neighbouring minima. A saddle was sought at each hump, and any that converged was relaxed down both sides, until saddles, or NEBs with no hump, joined the two ends, or a few rounds had run. The lowest hops found are given, with each sort of end in turn. Rates are from harmonic transition-state theory with quantum modes and no thermal expansion, times Skodje and Truhlar's tunnelling factor for a parabolic barrier. A prefactor is one saddle's rate divided by exp(−barrier/kT), so it includes the zero-point energy, which the barrier leaves out. Every method's rate has r²SCAN's prefactor, in which any other mode within 15 cm⁻¹ of zero counts as 15. The modes are the whole cell's, at the lower cutoff. Structures and charges are r²SCAN's. In, Ga and Zn count as bonded to O within 2.65, 2.35 and 2.5 Å, and to H within 2.45, 2.2 and 2.25. A bond to O is broken or made if it passes that by 0.15 Å on both sides. Coordinates are in Å from the O, the vacant site, the H or the middle of two H.", "film's_making": "The film is modelled by 8 cubic, periodic and stoichiometric cells of 168 atoms, with no surface and no hydrogen of their own. A learned potential cooled each from a melt, at 270 K/ps from 1,900 to 700 K, at no pressure. r²SCAN relaxed the cells to zero pressure, though a cube keeps a shear stress of about 1 GPa, and aged them: it put a vacancy (neutral, and +2) or a proton at each O, or a hydride beside each metal atom, relaxed, undid that and relaxed again, and kept any form that was over 0.04 eV lower with no O–O or metal–metal bond. A wider search can still find lower ones. A sputtered or ALD film isn't made so, and its structure may differ.", "known_errors": "At 34 sites r²SCAN's search was repeated with twice the effort and another seed. Of their 50 lowest barriers, 37 stayed within 0.05 eV. The rest moved by a median of 24%, and three several-fold, mostly as the defect began in another form. At the full cutoff and with opposite finite differences, 12 hops' r²SCAN prefactors moved by 0.08 of a decade (root mean square; 20%), but the harmonic approximation itself wasn't tested. Converged again in cells eight times as large, in r²SCAN at the lower cutoff, 61 barriers moved by 0.10 eV (root mean square; 12% of their mean), and most where the defect rearranges the film widely. Nine more had saddles whose filled level lay over r²SCAN's conduction edge or within 0.3 eV of it, and at least four of those ionised. Even with their electrons kept at the defect, the nine fell by 25% on average (17% in HSE06 at those structures), and two by over 75%. At the same structures, 31 r²SCAN barriers differed in VASP by 0.05 eV (root mean square; 6%). Against the RPA at the same structures, 36 barriers of defects with H were on average 12% lower in r²SCAN, and 7 to 8% in HSE06 and DD-PBE0, while HISS's scattered by 12%. For 24 of bare vacancies, the root mean square difference was 5% in HSE06 and DD-PBE0, 10% in r²SCAN and 14% in HISS. ", "lab_check": "We found no measurement of single hops in a film, or of H⁻'s, so only H⁺'s long-range diffusion was tested. For H⁺ in crystalline In₂O₃, HSE06's diffusivity at 450 °C was 6 times the measured one, within our bar of 30 times, but its activation energy was 44% (0.21 eV) too high, which misses our bar of 25%. In amorphous InGaZnO₄, HSE06's diffusivity (a geometric mean of eight cells) was off from four measured ones by a factor of 12 (from the logarithms' root mean square), within the bar of 30, being about 12 times too low at 100 °C and 19 times too high at 400. Its activation energy was 54% (0.44 eV) over the slope through those four, which misses the bar of 25%, and the other methods' were 46 to 68% over. The search was widened after the first comparison, in which HSE06 had a factor of 14 and 61%. The four are from one study, by way of a later paper's figure, of films rich in H whose ratio we took to be 1:1:1, and don't lie on one line: deuterium's slope up to 200 °C is 0.89 eV, and H's from 300 °C is 1.29. In crystalline ZnO, where we set no bar as measured slopes disagree, HSE06's diffusivity at 300 °C was about 85 times two measured ones, which traps may lower. Models of films' anneals and transistors' drift that were built on like calculations have missed their tests against measurements.", "cell": {"atoms": "In24 Ga24 Zn24 O96", "side_Å": 12.9, "film's_density_g/cm³": 5.75}, "site": "cell 7, site 154, an O that was chosen at random, apart from its cell's others", "charges": [{"charge": "+1", "start": {"hydrogen_is": "a hydroxyl", "hydrogen": [{"nearest_O_Å": 0.974, "next_O_Å": 2.05, "between_those_O_Å": 2.94, "nearest_O's_metals": "In at 2.15 Å (5 O), Zn at 2.30 Å (5 O), In at 2.42 Å (5 O)", "Bader_charge_e": 0.6}]}, "search": "16 relaxations at neighbouring places, 25 NEBs and 28 saddles", "hops": [{"hop": "the proton moves to another O", "saddles_on_the_way": 1, "H_moves_Å": [1.74], "film's_change": {"furthest_move": "O by 0.54 Å", "move_over_0.5_Å": "1 O", "bonds_broken": "1 Ga–O"}, "saddle": {"its_unstable_mode_moves_most": "H", "hydrogen": [{"nearest_O_Å": 1.217, "next_O_Å": 1.31, "between_those_O_Å": 2.52, "nearest_O's_metals": "Zn at 1.96 Å (4 O), Zn at 2.17 Å (5 O), In at 2.22 Å (6 O)", "Bader_charge_e": 0.61}], "atoms_within_3.5_Å_of_the_moving_H_xyz": "H 0.00 0.00 0.00; O 1.03 -0.27 -0.59; O -1.16 0.27 0.54; Zn 0.55 1.15 -1.86; Zn -1.16 -1.63 1.52; O 0.24 2.67 -0.71; O -1.25 0.50 -2.43; O 0.82 -1.65 2.13; In 2.19 -1.82 0.50; O -1.65 -2.44 -0.19; In -2.75 0.90 -0.76; In -1.58 -1.63 -2.09; In -1.48 1.06 2.67; Zn 2.09 -1.00 -2.34; O 0.53 1.27 2.99; O 0.42 -2.27 -2.53", "imaginary_wavenumber_cm⁻¹": 1176}, "end": {"hydrogen_is": "a hydroxyl", "hydrogen": [{"nearest_O_Å": 0.991, "next_O_Å": 1.97, "between_those_O_Å": 2.93, "nearest_O's_metals": "Zn at 2.01 Å (4 O), Zn at 2.14 Å (5 O), In at 2.29 Å (6 O)", "Bader_charge_e": 0.62}]}, "end_over_the_start_eV": {"r²SCAN": 0.79, "HSE06": 0.81, "DD-PBE0": 0.81, "HISS": 0.8, "HSE06, relaxed": 0.79}, "barrier_eV": {"r²SCAN": 1.0, "HSE06": 1.11, "DD-PBE0": 1.14, "HISS": 1.22, "HSE06, relaxed": 1.1}, "barrier's_range_across_methods": {"eV": 0.22, "percent_of_their_mean": 20}, "repeats": [{"method": "Exact exchange with RPA correlation in our DFT code, on r²SCAN's orbitals, with a screening cutoff of 200 eV and at the same k-point and structures. The program warns of so coarse a mesh, but in one InGaZnO₄ cell a 2×2×2 one moved a level and two barriers by under 0.01 eV (about 1% of a barrier).", "barrier_eV": 1.2}], "zero-point_change_eV": -0.16, "rates": {"100 °C": {"prefactor_THz": 1600.0, "log10_of_the_rate_per_second": {"r²SCAN": 1.7, "HSE06": 0.2, "DD-PBE0": -0.2, "HISS": -1.3, "HSE06, relaxed": 0.4}, "range_in_decades": 3.0, "H's_rate_over_D's": 4.2}, "250 °C": {"prefactor_THz": 400.0, "log10_of_the_rate_per_second": {"r²SCAN": 4.9, "HSE06": 3.9, "DD-PBE0": 3.6, "HISS": 2.8, "HSE06, relaxed": 4.0}, "range_in_decades": 2.1, "H's_rate_over_D's": 2.9}, "400 °C": {"prefactor_THz": 200.0, "log10_of_the_rate_per_second": {"r²SCAN": 6.8, "HSE06": 6.0, "DD-PBE0": 5.8, "HISS": 5.1, "HSE06, relaxed": 6.1}, "range_in_decades": 1.7, "H's_rate_over_D's": 2.4}}}, {"hop": "the proton moves to another O", "saddles_on_the_way": 3, "H_moves_Å": [3.52], "film's_change": {"furthest_move": "Zn by 2.20 Å", "move_over_0.5_Å": "4 Zn, 4 O and 1 In", "bonds_broken": "3 In–O and 5 Zn–O", "bonds_made": "1 In–O and 5 Zn–O"}, "saddle": {"its_unstable_mode_moves_most": "H", "hydrogen": [{"nearest_O_Å": 1.13, "next_O_Å": 1.31, "between_those_O_Å": 2.42, "nearest_O's_metals": "Zn at 1.97 Å (4 O), In at 2.14 Å (5 O), In at 2.31 Å (5 O)", "Bader_charge_e": 0.61}], "atoms_within_3.5_Å_of_the_moving_H_xyz": "H 0.00 0.00 0.00; O -0.36 -0.20 1.05; O 0.72 0.31 -1.05; Zn 1.43 -1.60 -0.30; In 0.86 1.47 1.64; Zn -2.27 0.26 1.18; In -0.63 1.06 -2.53; O -2.12 1.60 -1.19; Zn 2.53 1.04 -1.26; O 0.66 -2.34 -1.90; O 0.15 3.12 0.56; In -0.71 -2.12 2.28; O 0.89 -2.84 1.19; O 2.81 1.40 0.81; Zn -1.70 3.04 0.09", "imaginary_wavenumber_cm⁻¹": 389}, "end": {"hydrogen_is": "a hydroxyl", "hydrogen": [{"nearest_O_Å": 0.97, "next_O_Å": 2.4, "between_those_O_Å": 2.73, "nearest_O's_metals": "In at 2.16 Å (6 O), In at 2.19 Å (5 O), Zn at 2.28 Å (5 O)", "Bader_charge_e": 0.59}]}, "end_over_the_start_eV": {"r²SCAN": 0.79, "HSE06": 0.87, "DD-PBE0": 0.9, "HISS": 0.97, "HSE06, relaxed": 0.87}, "barrier_eV": {"r²SCAN": 1.16, "HSE06": 1.25, "DD-PBE0": 1.3, "HISS": 1.46, "HSE06, relaxed": 1.25}, "barrier's_range_across_methods": {"eV": 0.3, "percent_of_their_mean": 24}, "zero-point_change_eV": -0.17, "rates": {"100 °C": {"prefactor_THz": 14000.0, "log10_of_the_rate_per_second": {"r²SCAN": 0.5, "HSE06": -0.8, "DD-PBE0": -1.4, "HISS": -3.6, "HSE06, relaxed": -0.7}, "range_in_decades": 4.1, "H's_rate_over_D's": 3.2}, "250 °C": {"prefactor_THz": 4300.0, "log10_of_the_rate_per_second": {"r²SCAN": 4.5, "HSE06": 3.6, "DD-PBE0": 3.1, "HISS": 1.6, "HSE06, relaxed": 3.6}, "range_in_decades": 2.9, "H's_rate_over_D's": 2.3}, "400 °C": {"prefactor_THz": 2300.0, "log10_of_the_rate_per_second": {"r²SCAN": 6.7, "HSE06": 6.0, "DD-PBE0": 5.6, "HISS": 4.5, "HSE06, relaxed": 6.0}, "range_in_decades": 2.3, "H's_rate_over_D's": 2.0}}, "notes": ["Its prefactor is unusually large, as the modes are much softer at the saddle. The harmonic rate may be too high, or another of its saddles may limit it."]}, {"hop": "the proton moves to another O", "saddles_on_the_way": 1, "H_moves_Å": [1.83], "film's_change": {"furthest_move": "Zn by 1.19 Å", "move_over_0.5_Å": "1 Zn", "bonds_broken": "1 Zn–O", "bonds_made": "1 Zn–O"}, "saddle": {"its_unstable_mode_moves_most": "H", "hydrogen": [{"nearest_O_Å": 1.181, "next_O_Å": 1.32, "between_those_O_Å": 2.48, "nearest_O's_metals": "Ga at 1.90 Å (4 O), In at 2.12 Å (5 O)", "Bader_charge_e": 0.62}], "atoms_within_3.5_Å_of_the_moving_H_xyz": "H 0.00 0.00 0.00; O 0.56 0.26 1.01; O -0.80 -0.49 -0.93; In -1.36 0.32 1.92; Zn -0.85 -2.34 0.08; Zn 0.55 -0.01 -2.48; Ga 1.30 -1.25 1.88; O 0.52 1.86 -2.01; O 1.15 -2.57 0.60; O -1.88 2.04 0.85; O -2.27 -1.46 1.34; O 2.13 -0.99 -2.12; In -2.52 0.04 -2.09", "imaginary_wavenumber_cm⁻¹": 969}, "end": {"hydrogen_is": "a hydroxyl", "hydrogen": [{"nearest_O_Å": 0.972, "next_O_Å": 2.37, "between_those_O_Å": 2.93, "nearest_O's_metals": "Ga at 1.97 Å (4 O), In at 2.18 Å (5 O), In at 2.48 Å (5 O)", "Bader_charge_e": 0.59}]}, "end_over_the_start_eV": {"r²SCAN": 0.97, "HSE06": 1.03, "DD-PBE0": 1.05, "HISS": 1.15, "HSE06, relaxed": 1.03}, "barrier_eV": {"r²SCAN": 1.2, "HSE06": 1.29, "DD-PBE0": 1.33, "HISS": 1.51, "HSE06, relaxed": 1.28}, "barrier's_range_across_methods": {"eV": 0.31, "percent_of_their_mean": 23}, "zero-point_change_eV": -0.16, "rates": {"100 °C": {"prefactor_THz": 7200.0, "log10_of_the_rate_per_second": {"r²SCAN": -0.4, "HSE06": -1.6, "DD-PBE0": -2.2, "HISS": -4.5, "HSE06, relaxed": -1.4}, "range_in_decades": 4.1, "H's_rate_over_D's": 4.3}, "250 °C": {"prefactor_THz": 1800.0, "log10_of_the_rate_per_second": {"r²SCAN": 3.7, "HSE06": 2.8, "DD-PBE0": 2.4, "HISS": 0.8, "HSE06, relaxed": 2.9}, "range_in_decades": 2.9, "H's_rate_over_D's": 3.0}, "400 °C": {"prefactor_THz": 910.0, "log10_of_the_rate_per_second": {"r²SCAN": 6.0, "HSE06": 5.3, "DD-PBE0": 5.0, "HISS": 3.7, "HSE06, relaxed": 5.4}, "range_in_decades": 2.3, "H's_rate_over_D's": 2.4}}}]}, {"charge": "−1", "start": {"hydrogen_is": "H on metal", "hydrogen": [{"nearest_O_Å": 2.502, "its_metals": "Zn at 1.70 Å (3 O), In at 1.78 Å (4 O)", "Bader_charge_e": -0.42}]}, "search": "22 relaxations at neighbouring places, 17 NEBs and 20 saddles", "ionising": "It can give electrons to the conduction band, as it becomes a hydroxyl. In r²SCAN the lowest such way found has its top 1.28 eV over the start. That is only an upper bound, and has no rate, since the band lies well over its true edge at this k-point.", "hops": [{"hop": "from H on metal to a hydroxyl", "saddles_on_the_way": 1, "H_moves_Å": [1.63], "film's_change": {"furthest_move": "Zn by 0.38 Å", "bonds_broken": "1 Zn–O", "bonds_made": "1 In–O"}, "saddle": {"its_unstable_mode_moves_most": "H", "hydrogen": [{"nearest_O_Å": 1.43, "next_O_Å": 2.68, "between_those_O_Å": 3.22, "nearest_O's_metals": "Ga at 1.91 Å (4 O), Zn at 2.17 Å (5 O), In at 2.26 Å (6 O)", "its_metals": "Zn at 1.97 Å (3 O), In at 1.97 Å (4 O)", "Bader_charge_e": -0.05}], "atoms_within_3.5_Å_of_the_moving_H_xyz": "H 0.00 0.00 0.00; O -0.38 1.01 -0.94; Zn 1.79 -0.57 0.58; In -0.93 -0.61 1.62; Ga -0.20 2.17 0.56; O 2.13 -0.99 -1.29; O -2.65 -0.63 0.12; O -1.53 1.54 1.69; In 1.23 0.58 -2.46; O 1.44 2.13 1.28; Zn -2.53 0.91 -1.23; Zn 0.89 -2.35 -1.92; O 1.68 -2.05 1.90; O -0.12 -1.20 -3.10", "imaginary_wavenumber_cm⁻¹": 1186}, "end": {"hydrogen_is": "a hydroxyl", "hydrogen": [{"nearest_O_Å": 0.974, "next_O_Å": 2.37, "between_those_O_Å": 3.02, "nearest_O's_metals": "Ga at 1.95 Å (4 O), In at 2.29 Å (6 O)", "Bader_charge_e": 0.54}], "trapped_electrons": {"of_the_highest_filled_level": "In with 4 O has 23% (and gains 0.80 e), Zn with 3 O has 11% (and gains 0.20 e)", "closest_of_those_metals": "In–Zn at 2.80 Å, against 3.55 in the perfect film"}}, "end_over_the_start_eV": {"r²SCAN": 0.01, "HSE06": -0.03, "DD-PBE0": 0.01, "HISS": 0.19, "HSE06, relaxed": -0.03}, "barrier_eV": {"r²SCAN": 0.73, "HSE06": 0.79, "DD-PBE0": 0.84, "HISS": 1.03, "HSE06, relaxed": 0.79}, "barrier's_range_across_methods": {"eV": 0.3, "percent_of_their_mean": 36}, "repeats": [{"method": "Exact exchange with RPA correlation in our DFT code, on r²SCAN's orbitals, with a screening cutoff of 200 eV and at the same k-point and structures. The program warns of so coarse a mesh, but in one InGaZnO₄ cell a 2×2×2 one moved a level and two barriers by under 0.01 eV (about 1% of a barrier).", "barrier_eV": 0.92}], "zero-point_change_eV": -0.09, "rates": {"100 °C": {"prefactor_THz": 380.0, "log10_of_the_rate_per_second": {"r²SCAN": 4.7, "HSE06": 3.9, "DD-PBE0": 3.2, "HISS": 0.6, "HSE06, relaxed": 3.9}, "range_in_decades": 4.1, "H's_rate_over_D's": 3.5}, "250 °C": {"prefactor_THz": 130.0, "log10_of_the_rate_per_second": {"r²SCAN": 7.1, "HSE06": 6.5, "DD-PBE0": 6.0, "HISS": 4.2, "HSE06, relaxed": 6.5}, "range_in_decades": 2.9, "H's_rate_over_D's": 2.2}, "400 °C": {"prefactor_THz": 84.0, "log10_of_the_rate_per_second": {"r²SCAN": 8.5, "HSE06": 8.0, "DD-PBE0": 7.6, "HISS": 6.2, "HSE06, relaxed": 8.0}, "range_in_decades": 2.3, "H's_rate_over_D's": 1.8}}, "notes": ["At the end, in r²SCAN, the highest filled level lies over the conduction edge or within 0.3 eV of it, so in a larger cell the band may take its electrons."]}, {"hop": "H moves among the metals", "saddles_on_the_way": 1, "H_moves_Å": [3.77], "film's_change": {"furthest_move": "O by 1.23 Å", "move_over_0.5_Å": "2 O", "bonds_broken": "3 In–O and 1 Zn–O", "bonds_made": "2 In–O and 1 Zn–O"}, "saddle": {"its_unstable_mode_moves_most": "H", "hydrogen": [{"nearest_O_Å": 2.059, "its_metals": "In at 1.74 Å (4 O), Zn at 2.23 Å (4 O)", "Bader_charge_e": -0.32}], "atoms_within_3.5_Å_of_the_moving_H_xyz": "H 0.00 0.00 0.00; In -0.12 -1.60 -0.68; O -0.83 1.49 -1.15; Zn -1.76 1.24 0.59; O -0.10 -1.99 1.49; Ga 0.75 1.37 -2.09; O 2.32 1.30 -1.20; O 2.73 -0.37 1.25; O -1.05 1.42 2.52; O 1.84 -2.44 -0.72; In -0.02 -0.71 3.08; O -1.66 -1.52 -2.26; O 0.74 3.07 0.94; O -3.30 -0.09 0.74; O 0.50 0.10 -3.42", "imaginary_wavenumber_cm⁻¹": 232}, "end": {"hydrogen_is": "H on metal", "hydrogen": [{"nearest_O_Å": 2.264, "its_metals": "In at 1.87 Å (5 O), In at 1.91 Å (5 O)", "Bader_charge_e": -0.46}]}, "end_over_the_start_eV": {"r²SCAN": 0.92, "HSE06": 0.9, "DD-PBE0": 0.91, "HISS": 0.93, "HSE06, relaxed": 0.9}, "barrier_eV": {"r²SCAN": 1.43, "HSE06": 1.4, "DD-PBE0": 1.4, "HISS": 1.41, "HSE06, relaxed": 1.38}, "barrier's_range_across_methods": {"eV": 0.05, "percent_of_their_mean": 3}, "zero-point_change_eV": -0.03, "rates": {"100 °C": {"prefactor_THz": 150.0, "log10_of_the_rate_per_second": {"r²SCAN": -5.1, "HSE06": -4.8, "DD-PBE0": -4.8, "HISS": -4.9, "HSE06, relaxed": -4.5}, "range_in_decades": 0.7, "H's_rate_over_D's": 1.5}, "250 °C": {"prefactor_THz": 150.0, "log10_of_the_rate_per_second": {"r²SCAN": 0.4, "HSE06": 0.7, "DD-PBE0": 0.6, "HISS": 0.6, "HSE06, relaxed": 0.9}, "range_in_decades": 0.5, "H's_rate_over_D's": 1.4}, "400 °C": {"prefactor_THz": 150.0, "log10_of_the_rate_per_second": {"r²SCAN": 3.5, "HSE06": 3.7, "DD-PBE0": 3.7, "HISS": 3.6, "HSE06, relaxed": 3.8}, "range_in_decades": 0.4, "H's_rate_over_D's": 1.3}}}]}], "note_on_the_runs": "A run of rough relaxations has up to four, with the time of all and the steps of the longest.", "run_times": ["rough r²SCAN relaxations of a search, in our DFT code, 5 runs (169 atoms): 258 to 689 s each on 4 vCPUs (AMD EPYC).", "rough r²SCAN bands, with their saddles and descents, in our DFT code, 42 runs (169 atoms): 132 to 4,380 s each on 8 vCPUs (AMD EPYC, Intel Xeon).", "r²SCAN saddle search and single point, in our DFT code, 6 runs (169 atoms): 287 to 463 s each on 8 vCPUs (AMD EPYC, Intel Xeon).", "single points in HSE06, DD-PBE0, HISS, with the search for lower states, in our DFT code, 6 runs (169 atoms): 40 to 52 s each on one H100.", "HSE06 saddle search and single point, in our DFT code, 3 runs (169 atoms): 31 to 83 s each on one H100.", "r²SCAN relaxation and single point, in our DFT code, 5 runs (169 atoms): 202 to 462 s each on 8 vCPUs (AMD EPYC, Intel Xeon).", "HSE06 relaxation and single point, in our DFT code, 3 runs (169 atoms): 24 to 32 s each on one H100.", "the whole cell's rough r²SCAN force constants, by finite differences, in our DFT code, 6 runs (169 atoms): 197 to 263 s each on one H100.", "single point with r²SCAN, then the RPA, in our DFT code, 2 runs (169 atoms): 95 to 96 s each on one H100.", "rough r²SCAN relaxations of a search, in our DFT code, 5 runs (169 atoms): 366 to 544 s each on 8 vCPUs (AMD EPYC, Intel Xeon).", "single points in HSE06, DD-PBE0, HISS, with the search for lower states, in our DFT code, 4 runs (169 atoms): 38 to 45 s each on one H200.", "HSE06 saddle search and single point, in our DFT code, 2 runs (169 atoms): 31 to 45 s each on one H200.", "HSE06 relaxation and single point, in our DFT code, 2 runs (169 atoms): 26 s each on one H200.", "the whole cell's rough r²SCAN force constants, by finite differences, in our DFT code, 3 runs (169 atoms): 186 to 212 s each on one H200.", "single point with r²SCAN, then the RPA, in our DFT code, 2 runs (169 atoms): 87 to 92 s each on one H200.", "single points in r²SCAN, HSE06, DD-PBE0, HISS, with the search for lower states, in our DFT code, 3 runs (169 atoms): 40 to 59 s each on one H100."]}